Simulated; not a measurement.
{"formula": "SrPdIn2", "space_group": "Cmcm", "property": "electric field gradients and quadrupole couplings", "method": {"name": "r²SCAN", "program": "dft", "known_error": "In our tests on 74 crystals, 83 quadrupole couplings of various elements lay typically 10% from the measured ones, and within 25% four times in five, though small ones can be far off."}, "notes": ["The gradients are for atoms at rest. Vzz is the tensor's principal value of largest size. A coupling is the size of eQVzz/h, for the isotope's tabulated quadrupole moment Q (Stone, IAEA, INDC(NDS)-0833, 2021).", "Spin–orbit coupling is left out, which can move the gradients at and beside In. In our tests it moved some heavy elements' by next to nothing, and Bi's in Bi₂Se₃ by over half."], "caution": "Some of these results are doubtful; see the notes after them.", "values": {"sites": {"Sr": {"Vzz_1e21_V_per_m2": 5.24, "asymmetry": 0.61, "isotope": "87Sr", "quadrupole_coupling_size_MHz": 38.7, "highest_NQR_line_MHz": 6.25}, "Pd": {"Vzz_1e21_V_per_m2": null}, "In": {"Vzz_1e21_V_per_m2": 9.11, "asymmetry": 0.32, "Vzz_axis": "along b", "isotope": "115In", "quadrupole_coupling_size_MHz": 170, "highest_NQR_line_MHz": 28.1}}}, "structure": {"cell": {"a": 4.532, "b": 10.999, "c": 7.931}, "sites": [["Sr", "4c", 0, 0.0592, 0.25], ["Pd", "4c", 0, 0.7801, 0.25], ["In", "8f", 0, 0.3462, 0.0548]], "relaxed_in": "r²SCAN", "starting_structure": "a calculated one from the Materials Project"}, "ground_state": {"method": "r²SCAN", "program": "dft", "energy_above_hull_meV_per_atom": 0, "magnetic_order": "none"}, "notes_on_the_results": {"notes": ["In 10²¹ V/m², Vzz comes out as +7.31 (asymmetry 0.32) at Pd. That isn't given as a value, since it's what is left of large parts that cancel, on which our codes have disagreed.", "By Löwdin's projections, In's p orbital along the axis of Vzz holds 0.66 electrons, and the two across it 0.73 each on average. These counts move charge from anions to cations, so they compare only between sites with like neighbours, and to about 0.03 electron. So small an imbalance says little about the gradient.", "At Sr, a coarser mesh of k-points may change the gradient by up to a quarter, or by 0.04 × 10²¹ V/m² where it is small."]}, "run_times": {"this_property": ["r²SCAN single point with electric field gradients, 2 runs (8 atoms): 14 s (960 k-points) and 28 s (2,160 k-points) on 16 vCPUs.", "r²SCAN single point (8 atoms, 480 k-points): 14 s on 4 vCPUs (AMD EPYC).", "Together these used 12 vCPU-minutes."]}}